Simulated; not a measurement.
{"formula": "PdGa", "space_group": "P2_13", "property": "relaxed structure and ground state", "method": {"name": "r²SCAN+D3", "program": "dft", "in_general": "The crystal is relaxed with density functional theory in a plane-wave PAW code, using r²SCAN+D3, with spin. That is r²SCAN, a meta-GGA functional, with the D3(BJ) correction for dispersion forces. DFT starts from a learned potential's guess (PET-MAD or PET-OMat) where that lies near the starting structure, and from the starting structure too where the guess goes far. A few collinear magnetic orders are tried wherever a moment survives, and the relaxation keeps the starting symmetry unless such an order lowers it. All this is at 0 K, for perfectly ordered crystals, without zero-point energy, spin–orbit coupling or a Hubbard U. D3 adds an attraction between pairs of atoms, whose strength goes by their elements and their numbers of neighbours. It is used with Becke–Johnson damping and without its three-body term. D4 has one, but its pair terms differ too, since they depend on charges and have other fitted numbers. In the binding between layers, chains or molecules, that difference outweighed the triples in about half of 38 crystals that we compared. For some elements the pairs' strength can change abruptly with the number of neighbours, which put steps of up to 75 meV per atom in the energies of their measured crystals as we scaled the cells. Such steps turned up with Cr, Mn, Fe, Co, Ni, Ge, Mo, Tc, Ru, Pd, In, Sn, W, Re, Tl and Pb, though seldom with some of them."}, "notes": ["The dispersion term of r²SCAN+D3 can change abruptly with an atom's number of neighbours. As we scaled measured crystals' cells, this put steps of up to 2 meV per atom in the energies of some with Pd. We didn't check this crystal or its elements' references for such a step. One could make its cell and energy wrong."], "structure": {"cell": {"a": 4.876}, "sites": [["Pd", "4a", 0.357, 0.357, 0.357], ["Ga", "4a", 0.6567, 0.6567, 0.6567]], "relaxed_in": "r²SCAN+D3", "starting_structure": "a measured one from the Crystallography Open Database", "before_relaxation": {"space_group": "P2_13", "cell": {"a": 4.897}, "sites": [["Pd", "4a", 0.3576, 0.3576, 0.3576], ["Ga", "4a", 0.657, 0.657, 0.657]]}}, "values": {"volume_Å3_per_atom": 14.49, "density_g_per_cm3": 10.09, "formation_energy_eV_per_atom": -0.676, "band_gap_eV": 0.0, "magnetic_order": "none"}, "measured": ["Measured at 295 K: a = 4.897 Å (Armbrüster et al., Zeitschrift für Kristallographie - New Crystal Structures 225, 617, 2010; COD 8103055). The relaxed volume is 1.3% smaller. In the measured cell, the relaxed fractional coordinates put every atom within 0.01 Å of its measured place."], "notes_on_the_results": {"notes": ["Relaxed PdGa: space group P2_13, 8 atoms in the primitive cell, 14.49 Å³ per atom, 10.09 g/cm³", "Neighbours: Pd has 7 Ga (1 at 2.53, 3 at 2.56 and 3 at 2.69 Å) and 6 Pd at 3.00 Å. Ga has 7 Pd (1 at 2.53, 3 at 2.56 and 3 at 2.69 Å) and 6 Ga at 3.02 Å.", "Formation energy: −0.676 eV per atom, from fcc Pd (space group Fm-3m, ferromagnetic in r²SCAN+D3, unlike the real metal; the moments lower it by about 10 meV per atom) and α-Ga (space group Cmce).", "Magnetism: no moments. No lower state came from starting with parallel spins.", "Band gap (r²SCAN+D3): none, so it is a metal. Its electrons could fill whole bands, but these overlap the next by at least 1.59 eV. The density of states at the Fermi level, averaged over about 0.1 eV, is 0.26 per eV per atom."]}, "run_times": {"this_calculation": ["r²SCAN+D3 single point, 5 runs (8 atoms): from 4 s (250 k-points, light settings) to 22 s (250 k-points, spin-polarised, light settings) on 4 vCPUs (AMD EPYC), summing to 64 s.", "r²SCAN+D3 relaxation (8 atoms, 432 k-points, 6 steps): 42 s on 4 vCPUs (AMD EPYC).", "r²SCAN+D3 single point with band energies (8 atoms, 432 k-points, bands at 121 k-points): 28 s on 4 vCPUs (AMD EPYC).", "s-dftd3, D3 dispersion energies at several volumes (8 atoms): 2 s on 4 vCPUs (AMD EPYC).", "Together these used 9.1 vCPU-minutes."]}}